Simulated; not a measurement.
{"formula": "Si2Te2I", "space_group": "P-1", "property": "Bader charges", "method": {"name": "r²SCAN+rVV10, with Bader's analysis of the density", "program": "our DFT code", "known_error": "In our tests on over 100 crystals, our DFT code's and VASP's mean charges of an element differed by 0.01 e in the median, and by about 0.3 e at most, in perchlorates, where our DFT code's match a calculation with all the electrons."}, "notes": ["A Bader charge is not an oxidation state: in a salt it's usually smaller, and in an alloy it also counts how the atoms share the space.", "Our own script averages the atoms' charges, and gives any maximum of the density on a bond between two like atoms of a non-metal or metalloid to those atoms.", "The values leave out spin–orbit coupling.", "The remaining notes are on the crystal's structure and ground state.", "The gap in r²SCAN+rVV10 is typically 20 to 30% too narrow, by our tests."], "structure": {"cell": {"a": 6.863, "b": 7.451, "c": 7.976, "alpha": 103.97, "beta": 89.78, "gamma": 115.48}, "sites": [["Si", "2i", 0.0275, 0.226, 0.0437], ["Si", "2i", 0.3429, 0.5212, 0.038], ["Te", "2i", 0.0918, 0.0396, 0.2464], ["Te", "2i", 0.2618, 0.6816, 0.8222], ["I", "2i", 0.4273, 0.7249, 0.3459]], "relaxed_in": "r²SCAN+rVV10", "starting_structure": "a calculated one from the Alexandria database"}, "values": {"mean_charges_e": {"Si": 0.73, "Te": -0.47, "I": -0.52}, "mean_basin_volumes_Å3": {"Si": 16.6, "Te": 45.9, "I": 50.3}}, "ground_state": {"method": "r²SCAN+rVV10", "program": "our DFT code", "energy_above_hull_meV_per_atom": 37, "magnetic_order": "none"}, "run_times": {"this_property": ["Our DFT code, r²SCAN+rVV10 single point with Bader charges (10 atoms, 120 k-points): 20 s on 16 vCPUs (Intel Xeon)."]}}